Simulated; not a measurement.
{"series": "on Si(100)-(2×1), with one NH₂ and one H on each dimer, and every NH₂ on the same side of the row: a precursor of Al binds at N–H and loses Me as CH₄", "what_changes": "the rest of the precursor", "about": "These values are gathered from the members' own records, and the series may have further members that aren't given here. A pair of members is compared in the methods that have both. The methods disagree on it if two put it in opposite orders, each by more than any stated margin, and it's otherwise too close to tell if one is within that margin. Signs are counted likewise. A percentage is null where the mean size is within the margin. Agreement between methods doesn't show that they're right.", "quantities": [{"quantity": "the barrier from the lowest earlier minimum on the surface to the saddle, in eV", "methods_and_checks": ["Plane-wave PAW DFT on slabs in VASP 6.6.1, with no zero-point terms. A learned potential proposed the structures, r²SCAN+rVV10 converged them, and any other method is a single point on those. This sort of step missed our check against measurements. Against 4 measured apparent activation energies, of silanes with silica's OH and of water with Al–CH₃, with zero-point terms added, r²SCAN+rVV10 was off by 0.27 eV on average (31% of their mean size), and too low in 2. On the same structures the error was 0.26 eV (30%) in HSE06-D3(BJ), 0.28 eV (33%) in rev-vdW-DF2, 0.48 eV (56%) in RPBE. Of 5 differences over 0.3 eV between those cases, r²SCAN+rVV10 had the right sign in 3, and was off by 0.45 eV (55%) on average. One reference was measured in supercritical CO₂, and one is our slope through two measured rates. No barrier of a metal precursor, or on a nitride, was checked. As a rough test of energies, one molecule's ligand exchanges in r²SCAN+rVV10 released this share of a whole cycle's measured heat, which includes the film's condensation: 72% for Al₂O₃. These checks, and any counts of repeated searches, are from calculations in our DFT code, another code. On our DFT code's structures for 81 cases, VASP's barriers and energies differed from that code's by a mean 0.016 eV in r²SCAN+rVV10 (1.4% of their mean size), by 0.009 eV or less in HSE06-D3(BJ) and RPBE (under 1%), and by 0.031 eV in rev-vdW-DF2 (3%). In the 38 quickest of 64 cases that were repeated whole, r²SCAN+rVV10's values differed by a median 0.013 eV (1%). But three of those searches ended with another path or site, and had values up to fourfold, or 1.5 eV, apart. RPBE has no dispersion term, so can put a state that dispersion binds, as it does a large adsorbed molecule, far too high. The methods' agreement is therefore also counted without it. A value “on a cluster” is a hybrid's on the slab, corrected to the named method on a cluster that is cut from it, and so isn't independent of that hybrid's."], "members": [{"member": "AlMe₂(OiPr) monomer", "r²SCAN+rVV10": 1.11, "CCSD(T) on a cluster": 1.34, "HSE06-D3(BJ)": 1.17, "rev-vdW-DF2": 1.09, "RPBE": 1.03, "ωB97M-V on a cluster": 1.31}, {"member": "AlMe₃ monomer", "r²SCAN+rVV10": 1.06, "CCSD(T) on a cluster": 1.3, "HSE06-D3(BJ)": 1.13, "rev-vdW-DF2": 1.02, "RPBE": 0.95, "ωB97M-V on a cluster": 1.27}], "agreement": {"margin": 0.03, "all methods but CCSD(T) on a cluster and RPBE and ωB97M-V on a cluster": {"on_each_member's_sign": {"agree": 2, "disagree": 0}, "on_each_pair's_order": {"agree": 1, "disagree": 0}}, "all methods": {"on_each_member's_sign": {"agree": 2, "disagree": 0}, "on_each_pair's_order": {"agree": 1, "disagree": 0}}, "HSE06-D3(BJ) against r²SCAN+rVV10": {"on_each_member's_sign": {"agree": 2, "disagree": 0}, "on_each_pair's_order": {"agree": 1, "disagree": 0}, "mean_difference": 0.065, "mean_absolute_difference_as_percent_of_the_mean_size": 6.0, "mean_absolute_difference_in_changes_between_members_as_percent_of_their_mean_size": 20.0}, "rev-vdW-DF2 against r²SCAN+rVV10": {"on_each_member's_sign": {"agree": 2, "disagree": 0}, "on_each_pair's_order": {"agree": 1, "disagree": 0}, "mean_difference": -0.03, "mean_absolute_difference_as_percent_of_the_mean_size": 2.8, "mean_absolute_difference_in_changes_between_members_as_percent_of_their_mean_size": 40.0}, "CCSD(T) on a cluster against r²SCAN+rVV10": {"on_each_member's_sign": {"agree": 2, "disagree": 0}, "on_each_pair's_order": {"agree": 1, "disagree": 0}, "mean_difference": 0.235, "mean_absolute_difference_as_percent_of_the_mean_size": 21.7, "mean_absolute_difference_in_changes_between_members_as_percent_of_their_mean_size": 20.0}, "RPBE against r²SCAN+rVV10": {"on_each_member's_sign": {"agree": 2, "disagree": 0}, "on_each_pair's_order": {"agree": 1, "disagree": 0}, "mean_difference": -0.095, "mean_absolute_difference_as_percent_of_the_mean_size": 8.8, "mean_absolute_difference_in_changes_between_members_as_percent_of_their_mean_size": 60.0}, "ωB97M-V on a cluster against r²SCAN+rVV10": {"on_each_member's_sign": {"agree": 2, "disagree": 0}, "on_each_pair's_order": {"agree": 1, "disagree": 0}, "mean_difference": 0.205, "mean_absolute_difference_as_percent_of_the_mean_size": 18.9, "mean_absolute_difference_in_changes_between_members_as_percent_of_their_mean_size": 20.0}}}, {"quantity": "the largest rise on the whole way from the reactants to the products, any desorption included, in eV", "methods_and_checks": ["Plane-wave PAW DFT on slabs in VASP 6.6.1, with no zero-point terms. A learned potential proposed the structures, r²SCAN+rVV10 converged them, and any other method is a single point on those. This sort of step missed our check against measurements. Against 4 measured apparent activation energies, of silanes with silica's OH and of water with Al–CH₃, with zero-point terms added, r²SCAN+rVV10 was off by 0.27 eV on average (31% of their mean size), and too low in 2. On the same structures the error was 0.26 eV (30%) in HSE06-D3(BJ), 0.28 eV (33%) in rev-vdW-DF2, 0.48 eV (56%) in RPBE. Of 5 differences over 0.3 eV between those cases, r²SCAN+rVV10 had the right sign in 3, and was off by 0.45 eV (55%) on average. One reference was measured in supercritical CO₂, and one is our slope through two measured rates. No barrier of a metal precursor, or on a nitride, was checked. As a rough test of energies, one molecule's ligand exchanges in r²SCAN+rVV10 released this share of a whole cycle's measured heat, which includes the film's condensation: 72% for Al₂O₃. These checks, and any counts of repeated searches, are from calculations in our DFT code, another code. On our DFT code's structures for 81 cases, VASP's barriers and energies differed from that code's by a mean 0.016 eV in r²SCAN+rVV10 (1.4% of their mean size), by 0.009 eV or less in HSE06-D3(BJ) and RPBE (under 1%), and by 0.031 eV in rev-vdW-DF2 (3%). In the 38 quickest of 64 cases that were repeated whole, r²SCAN+rVV10's values differed by a median 0.013 eV (1%). But three of those searches ended with another path or site, and had values up to fourfold, or 1.5 eV, apart. RPBE has no dispersion term, so can put a state that dispersion binds, as it does a large adsorbed molecule, far too high. The methods' agreement is therefore also counted without it. A value “on a cluster” is a hybrid's on the slab, corrected to the named method on a cluster that is cut from it, and so isn't independent of that hybrid's."], "members": [{"member": "AlMe₂(OiPr) monomer", "r²SCAN+rVV10": 1.11, "CCSD(T) on a cluster": 1.34, "HSE06-D3(BJ)": 1.17, "rev-vdW-DF2": 1.09, "RPBE": 1.03, "ωB97M-V on a cluster": 1.31}, {"member": "AlMe₃ monomer", "r²SCAN+rVV10": 1.06, "CCSD(T) on a cluster": 1.3, "HSE06-D3(BJ)": 1.13, "rev-vdW-DF2": 1.02, "RPBE": 0.95, "ωB97M-V on a cluster": 1.27}], "agreement": {"margin": 0.03, "all methods but CCSD(T) on a cluster and RPBE and ωB97M-V on a cluster": {"on_each_member's_sign": {"agree": 2, "disagree": 0}, "on_each_pair's_order": {"agree": 1, "disagree": 0}}, "all methods": {"on_each_member's_sign": {"agree": 2, "disagree": 0}, "on_each_pair's_order": {"agree": 1, "disagree": 0}}, "HSE06-D3(BJ) against r²SCAN+rVV10": {"on_each_member's_sign": {"agree": 2, "disagree": 0}, "on_each_pair's_order": {"agree": 1, "disagree": 0}, "mean_difference": 0.065, "mean_absolute_difference_as_percent_of_the_mean_size": 6.0, "mean_absolute_difference_in_changes_between_members_as_percent_of_their_mean_size": 20.0}, "rev-vdW-DF2 against r²SCAN+rVV10": {"on_each_member's_sign": {"agree": 2, "disagree": 0}, "on_each_pair's_order": {"agree": 1, "disagree": 0}, "mean_difference": -0.03, "mean_absolute_difference_as_percent_of_the_mean_size": 2.8, "mean_absolute_difference_in_changes_between_members_as_percent_of_their_mean_size": 40.0}, "CCSD(T) on a cluster against r²SCAN+rVV10": {"on_each_member's_sign": {"agree": 2, "disagree": 0}, "on_each_pair's_order": {"agree": 1, "disagree": 0}, "mean_difference": 0.235, "mean_absolute_difference_as_percent_of_the_mean_size": 21.7, "mean_absolute_difference_in_changes_between_members_as_percent_of_their_mean_size": 20.0}, "RPBE against r²SCAN+rVV10": {"on_each_member's_sign": {"agree": 2, "disagree": 0}, "on_each_pair's_order": {"agree": 1, "disagree": 0}, "mean_difference": -0.095, "mean_absolute_difference_as_percent_of_the_mean_size": 8.8, "mean_absolute_difference_in_changes_between_members_as_percent_of_their_mean_size": 60.0}, "ωB97M-V on a cluster against r²SCAN+rVV10": {"on_each_member's_sign": {"agree": 2, "disagree": 0}, "on_each_pair's_order": {"agree": 1, "disagree": 0}, "mean_difference": 0.205, "mean_absolute_difference_as_percent_of_the_mean_size": 18.9, "mean_absolute_difference_in_changes_between_members_as_percent_of_their_mean_size": 20.0}}}, {"quantity": "the saddle's energy from the gas, in eV", "methods_and_checks": ["Plane-wave PAW DFT on slabs in VASP 6.6.1, with no zero-point terms. A learned potential proposed the structures, r²SCAN+rVV10 converged them, and any other method is a single point on those. This sort of step missed our check against measurements. Against 4 measured apparent activation energies, of silanes with silica's OH and of water with Al–CH₃, with zero-point terms added, r²SCAN+rVV10 was off by 0.27 eV on average (31% of their mean size), and too low in 2. On the same structures the error was 0.26 eV (30%) in HSE06-D3(BJ), 0.28 eV (33%) in rev-vdW-DF2, 0.48 eV (56%) in RPBE. Of 5 differences over 0.3 eV between those cases, r²SCAN+rVV10 had the right sign in 3, and was off by 0.45 eV (55%) on average. One reference was measured in supercritical CO₂, and one is our slope through two measured rates. No barrier of a metal precursor, or on a nitride, was checked. As a rough test of energies, one molecule's ligand exchanges in r²SCAN+rVV10 released this share of a whole cycle's measured heat, which includes the film's condensation: 72% for Al₂O₃. These checks, and any counts of repeated searches, are from calculations in our DFT code, another code. On our DFT code's structures for 81 cases, VASP's barriers and energies differed from that code's by a mean 0.016 eV in r²SCAN+rVV10 (1.4% of their mean size), by 0.009 eV or less in HSE06-D3(BJ) and RPBE (under 1%), and by 0.031 eV in rev-vdW-DF2 (3%). In the 38 quickest of 64 cases that were repeated whole, r²SCAN+rVV10's values differed by a median 0.013 eV (1%). But three of those searches ended with another path or site, and had values up to fourfold, or 1.5 eV, apart. RPBE has no dispersion term, so can put a state that dispersion binds, as it does a large adsorbed molecule, far too high. The methods' agreement is therefore also counted without it. A value “on a cluster” is a hybrid's on the slab, corrected to the named method on a cluster that is cut from it, and so isn't independent of that hybrid's."], "members": [{"member": "AlMe₂(OiPr) monomer", "r²SCAN+rVV10": -0.5, "CCSD(T) on a cluster": -0.32, "HSE06-D3(BJ)": -0.47, "rev-vdW-DF2": -0.4, "RPBE": 0.69, "ωB97M-V on a cluster": -0.31}, {"member": "AlMe₃ monomer", "r²SCAN+rVV10": -0.33, "CCSD(T) on a cluster": -0.13, "HSE06-D3(BJ)": -0.28, "rev-vdW-DF2": -0.25, "RPBE": 0.65, "ωB97M-V on a cluster": -0.12}], "agreement": {"margin": 0.03, "all methods but CCSD(T) on a cluster and RPBE and ωB97M-V on a cluster": {"on_each_member's_sign": {"agree": 2, "disagree": 0}, "on_each_pair's_order": {"agree": 1, "disagree": 0}}, "all methods": {"on_each_member's_sign": {"agree": 0, "disagree": 2}, "on_each_pair's_order": {"agree": 0, "disagree": 1}}, "HSE06-D3(BJ) against r²SCAN+rVV10": {"on_each_member's_sign": {"agree": 2, "disagree": 0}, "on_each_pair's_order": {"agree": 1, "disagree": 0}, "mean_difference": 0.04, "mean_absolute_difference_as_percent_of_the_mean_size": 9.6, "mean_absolute_difference_in_changes_between_members_as_percent_of_their_mean_size": 11.8}, "rev-vdW-DF2 against r²SCAN+rVV10": {"on_each_member's_sign": {"agree": 2, "disagree": 0}, "on_each_pair's_order": {"agree": 1, "disagree": 0}, "mean_difference": 0.09, "mean_absolute_difference_as_percent_of_the_mean_size": 21.7, "mean_absolute_difference_in_changes_between_members_as_percent_of_their_mean_size": 11.8}, "CCSD(T) on a cluster against r²SCAN+rVV10": {"on_each_member's_sign": {"agree": 2, "disagree": 0}, "on_each_pair's_order": {"agree": 1, "disagree": 0}, "mean_difference": 0.19, "mean_absolute_difference_as_percent_of_the_mean_size": 45.8, "mean_absolute_difference_in_changes_between_members_as_percent_of_their_mean_size": 11.8}, "RPBE against r²SCAN+rVV10": {"on_each_member's_sign": {"agree": 0, "disagree": 2}, "on_each_pair's_order": {"agree": 0, "disagree": 1}, "mean_difference": 1.08, "mean_absolute_difference_as_percent_of_the_mean_size": 261.4, "mean_absolute_difference_in_changes_between_members_as_percent_of_their_mean_size": 123.5}, "ωB97M-V on a cluster against r²SCAN+rVV10": {"on_each_member's_sign": {"agree": 2, "disagree": 0}, "on_each_pair's_order": {"agree": 1, "disagree": 0}, "mean_difference": 0.2, "mean_absolute_difference_as_percent_of_the_mean_size": 48.2, "mean_absolute_difference_in_changes_between_members_as_percent_of_their_mean_size": 11.8}}}, {"quantity": "the adsorption energy, in eV", "methods_and_checks": ["Plane-wave PAW DFT on slabs in VASP 6.6.1, with no zero-point terms. A learned potential proposed the structures, r²SCAN+rVV10 converged them, and any other method is a single point on those. This sort of step missed our check against measurements. Against 4 measured apparent activation energies, of silanes with silica's OH and of water with Al–CH₃, with zero-point terms added, r²SCAN+rVV10 was off by 0.27 eV on average (31% of their mean size), and too low in 2. On the same structures the error was 0.26 eV (30%) in HSE06-D3(BJ), 0.28 eV (33%) in rev-vdW-DF2, 0.48 eV (56%) in RPBE. Of 5 differences over 0.3 eV between those cases, r²SCAN+rVV10 had the right sign in 3, and was off by 0.45 eV (55%) on average. One reference was measured in supercritical CO₂, and one is our slope through two measured rates. No barrier of a metal precursor, or on a nitride, was checked. As a rough test of energies, one molecule's ligand exchanges in r²SCAN+rVV10 released this share of a whole cycle's measured heat, which includes the film's condensation: 72% for Al₂O₃. These checks, and any counts of repeated searches, are from calculations in our DFT code, another code. On our DFT code's structures for 81 cases, VASP's barriers and energies differed from that code's by a mean 0.016 eV in r²SCAN+rVV10 (1.4% of their mean size), by 0.009 eV or less in HSE06-D3(BJ) and RPBE (under 1%), and by 0.031 eV in rev-vdW-DF2 (3%). In the 38 quickest of 64 cases that were repeated whole, r²SCAN+rVV10's values differed by a median 0.013 eV (1%). But three of those searches ended with another path or site, and had values up to fourfold, or 1.5 eV, apart. RPBE has no dispersion term, so can put a state that dispersion binds, as it does a large adsorbed molecule, far too high. The methods' agreement is therefore also counted without it. A value “on a cluster” is a hybrid's on the slab, corrected to the named method on a cluster that is cut from it, and so isn't independent of that hybrid's."], "members": [{"member": "AlMe₂(OiPr) monomer", "r²SCAN+rVV10": -1.61, "CCSD(T) on a cluster": -1.66, "HSE06-D3(BJ)": -1.65, "rev-vdW-DF2": -1.49, "RPBE": -0.34, "ωB97M-V on a cluster": -1.63}, {"member": "AlMe₃ monomer", "r²SCAN+rVV10": -1.39, "CCSD(T) on a cluster": -1.43, "HSE06-D3(BJ)": -1.42, "rev-vdW-DF2": -1.28, "RPBE": -0.3, "ωB97M-V on a cluster": -1.39}], "agreement": {"margin": 0.03, "all methods but CCSD(T) on a cluster and RPBE and ωB97M-V on a cluster": {"on_each_member's_sign": {"agree": 2, "disagree": 0}, "on_each_pair's_order": {"agree": 1, "disagree": 0}}, "all methods": {"on_each_member's_sign": {"agree": 2, "disagree": 0}, "on_each_pair's_order": {"agree": 1, "disagree": 0}}, "HSE06-D3(BJ) against r²SCAN+rVV10": {"on_each_member's_sign": {"agree": 2, "disagree": 0}, "on_each_pair's_order": {"agree": 1, "disagree": 0}, "mean_difference": -0.035, "mean_absolute_difference_as_percent_of_the_mean_size": 2.3, "mean_absolute_difference_in_changes_between_members_as_percent_of_their_mean_size": 4.5}, "rev-vdW-DF2 against r²SCAN+rVV10": {"on_each_member's_sign": {"agree": 2, "disagree": 0}, "on_each_pair's_order": {"agree": 1, "disagree": 0}, "mean_difference": 0.115, "mean_absolute_difference_as_percent_of_the_mean_size": 7.7, "mean_absolute_difference_in_changes_between_members_as_percent_of_their_mean_size": 4.5}, "CCSD(T) on a cluster against r²SCAN+rVV10": {"on_each_member's_sign": {"agree": 2, "disagree": 0}, "on_each_pair's_order": {"agree": 1, "disagree": 0}, "mean_difference": -0.045, "mean_absolute_difference_as_percent_of_the_mean_size": 3.0, "mean_absolute_difference_in_changes_between_members_as_percent_of_their_mean_size": 4.5}, "RPBE against r²SCAN+rVV10": {"on_each_member's_sign": {"agree": 2, "disagree": 0}, "on_each_pair's_order": {"agree": 1, "disagree": 0}, "mean_difference": 1.18, "mean_absolute_difference_as_percent_of_the_mean_size": 78.7, "mean_absolute_difference_in_changes_between_members_as_percent_of_their_mean_size": 81.8}, "ωB97M-V on a cluster against r²SCAN+rVV10": {"on_each_member's_sign": {"agree": 2, "disagree": 0}, "on_each_pair's_order": {"agree": 1, "disagree": 0}, "mean_difference": -0.01, "mean_absolute_difference_as_percent_of_the_mean_size": 0.7, "mean_absolute_difference_in_changes_between_members_as_percent_of_their_mean_size": 9.1}}}, {"quantity": "the reaction energy, in eV", "methods_and_checks": ["Plane-wave PAW DFT on slabs in VASP 6.6.1, with no zero-point terms. A learned potential proposed the structures, r²SCAN+rVV10 converged them, and any other method is a single point on those. This sort of step missed our check against measurements. Against 4 measured apparent activation energies, of silanes with silica's OH and of water with Al–CH₃, with zero-point terms added, r²SCAN+rVV10 was off by 0.27 eV on average (31% of their mean size), and too low in 2. On the same structures the error was 0.26 eV (30%) in HSE06-D3(BJ), 0.28 eV (33%) in rev-vdW-DF2, 0.48 eV (56%) in RPBE. Of 5 differences over 0.3 eV between those cases, r²SCAN+rVV10 had the right sign in 3, and was off by 0.45 eV (55%) on average. One reference was measured in supercritical CO₂, and one is our slope through two measured rates. No barrier of a metal precursor, or on a nitride, was checked. As a rough test of energies, one molecule's ligand exchanges in r²SCAN+rVV10 released this share of a whole cycle's measured heat, which includes the film's condensation: 72% for Al₂O₃. These checks, and any counts of repeated searches, are from calculations in our DFT code, another code. On our DFT code's structures for 81 cases, VASP's barriers and energies differed from that code's by a mean 0.016 eV in r²SCAN+rVV10 (1.4% of their mean size), by 0.009 eV or less in HSE06-D3(BJ) and RPBE (under 1%), and by 0.031 eV in rev-vdW-DF2 (3%). In the 38 quickest of 64 cases that were repeated whole, r²SCAN+rVV10's values differed by a median 0.013 eV (1%). But three of those searches ended with another path or site, and had values up to fourfold, or 1.5 eV, apart. RPBE has no dispersion term, so can put a state that dispersion binds, as it does a large adsorbed molecule, far too high. The methods' agreement is therefore also counted without it. A value “on a cluster” is a hybrid's on the slab, corrected to the named method on a cluster that is cut from it, and so isn't independent of that hybrid's."], "members": [{"member": "AlMe₂(OiPr) monomer", "r²SCAN+rVV10": -2.28, "HSE06-D3(BJ)": -2.25, "rev-vdW-DF2": -2.13, "RPBE": -1.33}, {"member": "AlMe₃ monomer", "r²SCAN+rVV10": -2.15, "HSE06-D3(BJ)": -2.12, "rev-vdW-DF2": -2.03, "RPBE": -1.48}], "agreement": {"margin": 0.03, "all methods but RPBE": {"on_each_member's_sign": {"agree": 2, "disagree": 0}, "on_each_pair's_order": {"agree": 1, "disagree": 0}}, "all methods": {"on_each_member's_sign": {"agree": 2, "disagree": 0}, "on_each_pair's_order": {"agree": 0, "disagree": 1}}, "HSE06-D3(BJ) against r²SCAN+rVV10": {"on_each_member's_sign": {"agree": 2, "disagree": 0}, "on_each_pair's_order": {"agree": 1, "disagree": 0}, "mean_difference": 0.03, "mean_absolute_difference_as_percent_of_the_mean_size": 1.4, "mean_absolute_difference_in_changes_between_members_as_percent_of_their_mean_size": 0.0}, "rev-vdW-DF2 against r²SCAN+rVV10": {"on_each_member's_sign": {"agree": 2, "disagree": 0}, "on_each_pair's_order": {"agree": 1, "disagree": 0}, "mean_difference": 0.135, "mean_absolute_difference_as_percent_of_the_mean_size": 6.1, "mean_absolute_difference_in_changes_between_members_as_percent_of_their_mean_size": 23.1}, "RPBE against r²SCAN+rVV10": {"on_each_member's_sign": {"agree": 2, "disagree": 0}, "on_each_pair's_order": {"agree": 0, "disagree": 1}, "mean_difference": 0.81, "mean_absolute_difference_as_percent_of_the_mean_size": 36.6, "mean_absolute_difference_in_changes_between_members_as_percent_of_their_mean_size": 215.4}}}]}